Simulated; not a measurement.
{"formula": "Ag2ZnGa8", "space_group": "C2/m", "property": "relaxed structure and formation energy", "method": {"name": "r²SCAN", "program": "dft", "known_error": "On alloys and other crystals with few anions or none in our tests, it missed measured formation enthalpies by 0.05 eV per atom and volumes by 1.5% on average. Its competing phases and elements may have used any of our builds. Put on one zero, their energies agreed within 0.13 meV per atom in nine of ten, but about one magnetic run in fifty ended in another state."}, "notes": ["A learned potential took the relaxation's first steps, and DFT finished it. No distortion of lower symmetry was looked for, except any that an order of spins or orbitals brings, so the crystal may be unstable against one.", "The hull is built from a list of measured and predicted phases of these elements, in the same method. Most of those were relaxed by a learned potential and then loosely by DFT, which in a few left the potential's cell as it was.", "In our tests the cohesive energies of 22 transition metals missed by 0.4 eV per atom on average, and a compound carries its elements' errors in proportion.", "The states at the Fermi level are averaged over about 0.1 eV.", "A label such as Ga1 counts that element's sites, in the structure's order.", "The formation energy is relative to fcc Ag, hcp Zn and α-Ga.", "Our list of phases has no other structure of this formula, so none was compared."], "values": {"formation_energy_eV_per_atom": 0.09, "energy_above_hull_meV_per_atom": 102, "cohesive_energy_eV_per_atom": 2.63, "band_gap_eV": 0.0, "states_at_fermi_level_per_eV_per_atom": 0.3, "unenhanced_sommerfeld_coefficient_mJ_per_K2_per_mol_of_atoms": 0.71, "density_g_per_cm3": 6.75, "volume_Å3_per_atom": 18.76, "magnetic_order": "none", "dimensions_of_bonding": 3, "is_polar": false, "nearest_neighbours_Å": {"Ag–Ga": 2.64, "Ga–Ga": 2.65, "Zn–Ga": 2.7}, "neighbours": {"Ag": "5 Ga at 2.64 to 2.74 Å, 2 Zn at 2.72 Å and 1 Ag at 2.80 Å", "Zn": "6 Ga (2 at 2.70 and 4 at 2.72 Å) and 4 Ag at 2.72 Å", "Ga1": "2 Ag at 2.64 and 2.69 Å, 6 Ga (4 at 2.65 to 2.70 and 2 at 3.32 Å) and 1 Zn at 2.70 Å", "Ga2": "1 Ag at 2.65 Å and 8 Ga at 2.68 to 2.98 Å", "Ga3": "7 Ga at 2.65 to 3.32 Å, 1 Zn at 2.72 Å and 1 Ag at 2.74 Å"}, "lowest_mixture_of_other_formulas": [{"formula": "Ga", "share_of_atoms": 0.694}, {"formula": "Ag4ZnGa", "space_group": "Pnma", "share_of_atoms": 0.198, "formation_energy_eV_per_atom": -0.036, "structure_is_from": "Alexandria"}, {"formula": "Ag6Zn7", "space_group": "R-3m", "share_of_atoms": 0.107, "formation_energy_eV_per_atom": -0.052, "structure_is_from": "Alexandria"}], "energy_above_that_mixture_meV_per_atom": 102}, "structure": {"cell": {"a": 11.023, "b": 8.207, "c": 4.658, "beta": 101.6}, "sites": [["Ag", "4i", 0.1297, 0, 0.5613], ["Zn", "2a", 0, 0, 0], ["Ga", "4i", 0.2501, 0, 0.1243], ["Ga", "4i", 0.3751, 0, 0.686], ["Ga", "8j", 0.0646, 0.2885, 0.7833]], "relaxed_in": "r²SCAN", "before_relaxation": {"source": "a calculated one from the Alexandria database", "space_group": "C2/m", "cell": {"a": 11.11, "b": 7.973, "c": 4.953, "beta": 101.72}, "sites": [["Ag", "4i", 0.1296, 0, 0.5346], ["Zn", "2a", 0, 0, 0], ["Ga", "4i", 0.2468, 0, 0.1001], ["Ga", "4i", 0.3719, 0, 0.6729], ["Ga", "8j", 0.0631, 0.2904, 0.7835]]}}, "notes_on_the_results": {"notes": ["No moments survive from a start with parallel spins."]}, "run_times": {"relaxation_and_ground_state": ["The learned potential PET-MAD, first guess at the structure, which DFT may not use (11 atoms): 18 s on 4 vCPUs (AMD EPYC).", "r²SCAN single point, 2 runs (11 atoms): 10 s (175 k-points, light settings) and 13 s (54 k-points, spin-polarised) on 4 vCPUs (AMD EPYC).", "r²SCAN single point, 2 runs (11 atoms): 5 s (175 k-points, spin-polarised, light settings) and 16 s (432 k-points) on 16 vCPUs.", "r²SCAN relaxation, 2 runs (11 atoms): 12 s (200 k-points, 6 steps) and 23 s (432 k-points, 5 steps) on 16 vCPUs (AMD EPYC).", "r²SCAN single point with band energies (11 atoms, 243 k-points, bands at 300 k-points): 16 s on 16 vCPUs (AMD EPYC).", "Together these used 22 vCPU-minutes."]}}